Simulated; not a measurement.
{"formula": "IrGeP", "space_group": "Pmn2_1", "property": "band gap", "method": {"name": "HSE06, without phonons or spin–orbit coupling, but for the values that name the coupling", "program": "dft", "known_error": "In our tests on nine compounds of Pd, Pt or Ir without moments, none an oxide, fluoride or chloride, HSE06 missed the measured gap by 0.3 eV on average, either way."}, "notes": ["In our tests on eight semiconductors of Ru or Ir, HSE06's gaps were 0.3 eV wider than measured on average, and r²SCAN's were the nearer in six.", "HSE06's band edges were sought on its k-mesh, at points where the ground state's bands lie at or near their edges, and where its own levels pointed to a narrower gap. So a place that symmetry doesn't fix is usually taken from those bands, and is only rough.", "The change that spin–orbit coupling makes to the gap is from HSE06 made self-consistent with it.", "Coordinates of k are in the reciprocal axes of the conventional cell."], "values": {"band_gap_eV": 0.48, "gap_type": "indirect", "valence_top_at": "zone-boundary point k = (0.5, 0, 0.5)", "conduction_bottom_at": "near k = (0.31, 0, 0)", "least_direct_gap_eV": 1.07, "least_direct_gap_at": "near k = (0.3, 0, 0.31)", "band_gap_with_spin_orbit_eV": 0.45, "least_direct_gap_with_spin_orbit_eV": 1.04}, "structure": {"cell": {"a": 2.904, "b": 5.388, "c": 6.101}, "sites": [["Ir", "2a", 0, 0.2265, 0], ["Ge", "2a", 0, 0.4099, 0.3724], ["P", "2a", 0, 0.0816, 0.6323]], "relaxed_in": "r²SCAN", "starting_structure": "a calculated one from the Alexandria database"}, "ground_state": {"method": "r²SCAN", "program": "dft", "energy_above_hull_meV_per_atom": 10, "band_gap_eV": 0.17, "band_gap_with_spin_orbit_eV": 0.14, "magnetic_order": "none"}, "run_times": {"this_property": ["HSE06 single point with band energies, 2 runs (6 atoms): 14 s (54 k-points, bands at 3 k-points) and 27 s (225 k-points, bands at 7 k-points) on 16 vCPUs (AMD EPYC).", "HSE06+SOC single point with band energies (6 atoms, 54 k-points, bands at 3 k-points): 63 s on 16 vCPUs (AMD EPYC).", "Together these used 28 vCPU-minutes."]}}